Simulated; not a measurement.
{"material": "amorphous Hf₀.₆P₀.₄O₂.₂ on GaN", "family": "amorphous insulators on GaN and silicon carbide", "design": {"channel": "GaN", "host": "Hf", "guest": "P", "share": 0.4, "nitrogen": 0}, "what": "one periodic stack of amorphous Hf₀.₆P₀.₄O₂.₂ and GaN(0001), with two interfaces", "formula": "Ga120Hf21H18N120O86P14", "method": "Quenched from the melt with the learned potential PET-MAD, and partly relaxed in r²SCAN with the channel's inner planes held. The barriers use this stack's line-up, HSE06 edges for the channel, and dielectric-dependent PBE0 edges for the vibrating glass. The channel is two mirrored halves, whose backs are capped with hydrogen and face each other across a gap.", "check_against_measurements": {"summary": "Barriers for holes were compared with 18 photoemission values from three groups, mostly of simple oxides on GaN. A change of insulator within one group's values was 0.63 eV off, against 1.03 eV for predicting no change, but among the metal oxides alone it was hardly better than predicting no change. Barriers for electrons failed the same check (1.6 eV off, no better than no change), and oxynitrides, the interface's own dipole and the other properties are unchecked.", "properties": {"barrier for holes": {"bar": "missed, with an error in a change of 0.63 eV, where 0.5 was allowed and predicting no change gives 1.03", "least_change_taken_as_resolved": "0.65 eV"}}, "failed": {"barrier for electrons": "an error in a change of 1.63 eV, against a bar of 0.50 and 1.60 for predicting no change"}}, "known_limit": "Against 12 measured cases on GaN and SiC, ten of this method's conduction edges were within about 0.8 eV, as often high as low. MgO's was about 3 eV too low, and that of an oxide of Al and Ti 1.5 eV too high. So a change in the barrier for electrons between insulators was no better than predicting none.", "caveats": ["By our own rule, a cell is partly crystallised if its cations' strongest Bragg peak is over half a perfect crystal's. Glassy ones have 0.15 to 0.4 of it, and some lie between.", "The hybrid's gaps of these glasses can miss those of real films by about 2 eV either way. Silica's is 9.9 eV against a measured 8.9 (Afanas'ev and Stesmans, 2000), and MgO's barriers on GaN are 2.3 eV for holes and 0.1 for electrons, against a measured 1.2 and 2.8 (Supardan and colleagues, 2019)."], "against_photoemission": "This very pair wasn't compared. In the check's HfO₂ on GaN, the barrier for holes is 0.31 eV above the median of 2 series of measurements (whose values span 1.3 eV). This design may miss by another amount.", "quench_ps": 14.1, "partly_crystallised": false, "strongest_bragg_peak_of_the_cations": 0.255, "barriers_ev": {"electrons": 2.948, "holes": 1.466}, "r2scan_gap_at_one_k_point_ev": 2.273, "largest_force_left_ev_angstrom": 0.112, "structure_from_learned_potential": {"lattice_angstrom": [[9.567, 5.524, 0.0], [-9.567, 5.524, 0.0], [0.0, 0.0, 47.124]], "sites_fractional": [["Ga", 0.0039, 0.503, 0.597], ["Ga", 0.1753, 0.836, 0.5976], ["Ga", 0.0024, 0.9995, 0.5939], ["Ga", 0.1711, 0.3296, 0.5965], ["Ga", 0.3368, 0.6649, 0.5931], ["Ga", 0.3369, 0.1676, 0.589], ["Ga", 0.5035, 0.5011, 0.5952], ["Ga", 0.6698, 0.8335, 0.596], ["Ga", 0.5037, 0.0022, 0.5959], ["Ga", 0.6688, 0.3347, 0.5957], ["Ga", 0.8323, 0.6642, 0.5956], ["Ga", 0.8342, 0.1648, 0.5969], ["N", 0.1673, 0.6674, 0.582], ["N", 0.337, 0.9984, 0.5808], ["N", 0.1669, 0.1665, 0.5798], ["N", 0.3347, 0.4941, 0.5818], ["N", 0.5036, 0.8359, 0.5816], ["N", 0.5049, 0.3359, 0.5805], ["N", 0.6687, 0.6681, 0.5814], ["N", 0.8371, 0.0005, 0.5816], ["N", 0.6693, 0.1694, 0.5822], ["N", 0.8375, 0.4996, 0.5822], ["N", 0.0037, 0.8304, 0.5836], ["N", 0.0047, 0.3348, 0.5845], ["Ga", 0.1659, 0.6668, 0.5407], ["Ga", 0.3337, 0.9979, 0.5397], ["Ga", 0.1656, 0.167, 0.5392], ["Ga", 0.3335, 0.4983, 0.5403], ["Ga", 0.5011, 0.8343, 0.5404], ["Ga", 0.5021, 0.3351, 0.5395], ["Ga", 0.667, 0.6674, 0.5404], ["Ga", 0.8334, 0.0, 0.5405], ["Ga", 0.6669, 0.1672, 0.5408], ["Ga", 0.8341, 0.4998, 0.5407], ["Ga", 0.0008, 0.8324, 0.5411], ["Ga", 0.0006, 0.3336, 0.5415], ["N", 0.0, 0.5, 0.5267], ["N", 0.1667, 0.8333, 0.5267], ["N", 0.0, 0.0, 0.5267], ["N", 0.1667, 0.3333, 0.5267], ["N", 0.3333, 0.6667, 0.5267], ["N", 0.3333, 0.1667, 0.5267], ["N", 0.5, 0.5, 0.5267], ["N", 0.6667, 0.8333, 0.5267], ["N", 0.5, 0.0, 0.5267], ["N", 0.6667, 0.3333, 0.5267], ["N", 0.8333, 0.6667, 0.5267], ["N", 0.8333, 0.1667, 0.5267], ["Ga", 0.0, 0.5, 0.4852], ["Ga", 0.1667, 0.8333, 0.4852], ["Ga", 0.0, 0.0, 0.4852], ["Ga", 0.1667, 0.3333, 0.4852], ["Ga", 0.3333, 0.6667, 0.4852], ["Ga", 0.3333, 0.1667, 0.4852], ["Ga", 0.5, 0.5, 0.4852], ["Ga", 0.6667, 0.8333, 0.4852], ["Ga", 0.5, 0.0, 0.4852], ["Ga", 0.6667, 0.3333, 0.4852], ["Ga", 0.8333, 0.6667, 0.4852], ["Ga", 0.8333, 0.1667, 0.4852], ["N", 0.1667, 0.6667, 0.4716], ["N", 0.3333, 1.0, 0.4716], ["N", 0.1667, 0.1667, 0.4716], ["N", 0.3333, 0.5, 0.4716], ["N", 0.5, 0.8333, 0.4716], ["N", 0.5, 0.3333, 0.4716], ["N", 0.6667, 0.6667, 0.4716], ["N", 0.8333, 1.0, 0.4716], ["N", 0.6667, 0.1667, 0.4716], ["N", 0.8333, 0.5, 0.4716], ["N", 0.0, 0.8333, 0.4716], ["N", 1.0, 0.3333, 0.4716], ["Ga", 0.1667, 0.6667, 0.4301], ["Ga", 0.3333, 1.0, 0.4301], ["Ga", 0.1667, 0.1667, 0.4301], ["Ga", 0.3333, 0.5, 0.4301], ["Ga", 0.5, 0.8333, 0.4301], ["Ga", 0.5, 0.3333, 0.4301], ["Ga", 0.6667, 0.6667, 0.4301], ["Ga", 0.8333, 1.0, 0.4301], ["Ga", 0.6667, 0.1667, 0.4301], ["Ga", 0.8333, 0.5, 0.4301], ["Ga", 0.0, 0.8333, 0.4301], ["Ga", 1.0, 0.3333, 0.4301], ["N", 0.0, 0.5, 0.4165], ["N", 0.1667, 0.8333, 0.4165], ["N", 0.0, 0.0, 0.4165], ["N", 0.1667, 0.3333, 0.4165], ["N", 0.3333, 0.6667, 0.4165], ["N", 0.3333, 0.1667, 0.4165], ["N", 0.5, 0.5, 0.4165], ["N", 0.6667, 0.8333, 0.4165], ["N", 0.5, 0.0, 0.4165], ["N", 0.6667, 0.3333, 0.4165], ["N", 0.8333, 0.6667, 0.4165], ["N", 0.8333, 0.1667, 0.4165], ["Ga", 0.0, 0.5, 0.3749], ["Ga", 0.1667, 0.8333, 0.3749], ["Ga", 0.0, 0.0, 0.3749], ["Ga", 0.1667, 0.3333, 0.3749], ["Ga", 0.3333, 0.6667, 0.3749], ["Ga", 0.3333, 0.1667, 0.3749], ["Ga", 0.5, 0.5, 0.3749], ["Ga", 0.6667, 0.8333, 0.3749], ["Ga", 0.5, 0.0, 0.3749], ["Ga", 0.6667, 0.3333, 0.3749], ["Ga", 0.8333, 0.6667, 0.3749], ["Ga", 0.8333, 0.1667, 0.3749], ["N", 0.1667, 0.6667, 0.3614], ["N", 0.3333, 1.0, 0.3614], ["N", 0.1667, 0.1667, 0.3614], ["N", 0.3333, 0.5, 0.3614], ["N", 0.5, 0.8333, 0.3614], ["N", 0.5, 0.3333, 0.3614], ["N", 0.6667, 0.6667, 0.3614], ["N", 0.8333, 1.0, 0.3614], ["N", 0.6667, 0.1667, 0.3614], ["N", 0.8333, 0.5, 0.3614], ["N", 0.0, 0.8333, 0.3614], ["N", 1.0, 0.3333, 0.3614], ["H", 0.3333, 1.0, 0.3397], ["H", 0.1667, 0.1667, 0.3397], ["H", 0.3333, 0.5, 0.3397], ["H", 0.5, 0.8333, 0.3397], ["H", 0.6667, 0.6667, 0.3397], ["H", 0.6667, 0.1667, 0.3397], ["H", 0.8333, 0.5, 0.3397], ["H", 0.0, 0.8333, 0.3397], ["H", 1.0, 0.3333, 0.3397], ["Ga", 0.9991, 0.5046, 0.0021], ["Ga", 0.1664, 0.8358, 0.9991], ["Ga", 0.9999, 0.0011, 0.9996], ["Ga", 0.1656, 0.3336, 0.997], ["Ga", 0.3296, 0.6663, 0.001], ["Ga", 0.3291, 0.1675, 0.9997], ["Ga", 0.4965, 0.5027, 0.0019], ["Ga", 0.6675, 0.8385, 0.0042], ["Ga", 0.4977, 0.0088, 0.0021], ["Ga", 0.6666, 0.3343, 0.0005], ["Ga", 0.8327, 0.6673, 0.0018], ["Ga", 0.831, 0.1692, 0.9979], ["N", 0.1675, 0.6711, 0.0143], ["N", 0.3305, 0.0045, 0.0143], ["N", 0.1657, 0.1708, 0.0132], ["N", 0.3279, 0.4986, 0.0134], ["N", 0.4962, 0.8376, 0.0138], ["N", 0.4979, 0.3351, 0.0131], ["N", 0.6628, 0.6677, 0.0151], ["N", 0.836, 0.0063, 0.0136], ["N", 0.6673, 0.1696, 0.0143], ["N", 0.8297, 0.4993, 0.0147], ["N", 0.0002, 0.8352, 0.0135], ["N", 0.0011, 0.3357, 0.0118], ["Ga", 0.1671, 0.668, 0.0554], ["Ga", 0.3325, 0.0006, 0.0553], ["Ga", 0.167, 0.1678, 0.0546], ["Ga", 0.3317, 0.499, 0.0551], ["Ga", 0.4988, 0.8338, 0.0555], ["Ga", 0.4996, 0.3329, 0.0549], ["Ga", 0.6662, 0.6662, 0.056], ["Ga", 0.8351, 0.0022, 0.0551], ["Ga", 0.6675, 0.1672, 0.0553], ["Ga", 0.8325, 0.4995, 0.0557], ["Ga", 0.0008, 0.8341, 0.0549], ["Ga", 0.0006, 0.3331, 0.0542], ["N", 0.0, 0.5, 0.0687], ["N", 0.1667, 0.8333, 0.0687], ["N", 0.0, 0.0, 0.0687], ["N", 0.1667, 0.3333, 0.0687], ["N", 0.3333, 0.6667, 0.0687], ["N", 0.3333, 0.1667, 0.0687], ["N", 0.5, 0.5, 0.0687], ["N", 0.6667, 0.8333, 0.0687], ["N", 0.5, 0.0, 0.0687], ["N", 0.6667, 0.3333, 0.0687], ["N", 0.8333, 0.6667, 0.0687], ["N", 0.8333, 0.1667, 0.0687], ["Ga", 0.0, 0.5, 0.1102], ["Ga", 0.1667, 0.8333, 0.1102], ["Ga", 0.0, 0.0, 0.1102], ["Ga", 0.1667, 0.3333, 0.1102], ["Ga", 0.3333, 0.6667, 0.1102], ["Ga", 0.3333, 0.1667, 0.1102], ["Ga", 0.5, 0.5, 0.1102], ["Ga", 0.6667, 0.8333, 0.1102], ["Ga", 0.5, 0.0, 0.1102], ["Ga", 0.6667, 0.3333, 0.1102], ["Ga", 0.8333, 0.6667, 0.1102], ["Ga", 0.8333, 0.1667, 0.1102], ["N", 0.1667, 0.6667, 0.1238], ["N", 0.3333, 1.0, 0.1238], ["N", 0.1667, 0.1667, 0.1238], ["N", 0.3333, 0.5, 0.1238], ["N", 0.5, 0.8333, 0.1238], ["N", 0.5, 0.3333, 0.1238], ["N", 0.6667, 0.6667, 0.1238], ["N", 0.8333, 1.0, 0.1238], ["N", 0.6667, 0.1667, 0.1238], ["N", 0.8333, 0.5, 0.1238], ["N", 0.0, 0.8333, 0.1238], ["N", 1.0, 0.3333, 0.1238], ["Ga", 0.1667, 0.6667, 0.1653], ["Ga", 0.3333, 1.0, 0.1653], ["Ga", 0.1667, 0.1667, 0.1653], ["Ga", 0.3333, 0.5, 0.1653], ["Ga", 0.5, 0.8333, 0.1653], ["Ga", 0.5, 0.3333, 0.1653], ["Ga", 0.6667, 0.6667, 0.1653], ["Ga", 0.8333, 1.0, 0.1653], ["Ga", 0.6667, 0.1667, 0.1653], ["Ga", 0.8333, 0.5, 0.1653], ["Ga", 0.0, 0.8333, 0.1653], ["Ga", 1.0, 0.3333, 0.1653], ["N", 0.0, 0.5, 0.1789], ["N", 0.1667, 0.8333, 0.1789], ["N", 0.0, 0.0, 0.1789], ["N", 0.1667, 0.3333, 0.1789], ["N", 0.3333, 0.6667, 0.1789], ["N", 0.3333, 0.1667, 0.1789], ["N", 0.5, 0.5, 0.1789], ["N", 0.6667, 0.8333, 0.1789], ["N", 0.5, 0.0, 0.1789], ["N", 0.6667, 0.3333, 0.1789], ["N", 0.8333, 0.6667, 0.1789], ["N", 0.8333, 0.1667, 0.1789], ["Ga", 0.0, 0.5, 0.2205], ["Ga", 0.1667, 0.8333, 0.2205], ["Ga", 0.0, 0.0, 0.2205], ["Ga", 0.1667, 0.3333, 0.2205], ["Ga", 0.3333, 0.6667, 0.2205], ["Ga", 0.3333, 0.1667, 0.2205], ["Ga", 0.5, 0.5, 0.2205], ["Ga", 0.6667, 0.8333, 0.2205], ["Ga", 0.5, 0.0, 0.2205], ["Ga", 0.6667, 0.3333, 0.2205], ["Ga", 0.8333, 0.6667, 0.2205], ["Ga", 0.8333, 0.1667, 0.2205], ["N", 0.1667, 0.6667, 0.234], ["N", 0.3333, 1.0, 0.234], ["N", 0.1667, 0.1667, 0.234], ["N", 0.3333, 0.5, 0.234], ["N", 0.5, 0.8333, 0.234], ["N", 0.5, 0.3333, 0.234], ["N", 0.6667, 0.6667, 0.234], ["N", 0.8333, 1.0, 0.234], ["N", 0.6667, 0.1667, 0.234], ["N", 0.8333, 0.5, 0.234], ["N", 0.0, 0.8333, 0.234], ["N", 1.0, 0.3333, 0.234], ["H", 0.3333, 1.0, 0.2557], ["H", 0.1667, 0.1667, 0.2557], ["H", 0.3333, 0.5, 0.2557], ["H", 0.5, 0.8333, 0.2557], ["H", 0.6667, 0.6667, 0.2557], ["H", 0.6667, 0.1667, 0.2557], ["H", 0.8333, 0.5, 0.2557], ["H", 0.0, 0.8333, 0.2557], ["H", 1.0, 0.3333, 0.2557], ["O", 0.9244, 0.3394, 0.6744], ["P", 0.662, 0.4997, 0.6457], ["O", 0.2196, 0.0601, 0.9082], ["O", 0.6605, 0.5289, 0.9158], ["O", 0.4406, 0.7765, 0.7384], ["O", 0.2515, 0.4917, 0.8873], ["O", 0.7313, 0.2545, 0.8856], ["O", 0.2988, 0.8932, 0.69], ["O", 0.3164, 0.1551, 0.6284], ["O", 0.4782, 0.0609, 0.7438], ["O", 0.2478, 0.2258, 0.8503], ["O", 0.4994, 0.1882, 0.916], ["O", 0.3973, 0.4829, 0.7411], ["Hf", 0.5066, 0.348, 0.9384], ["O", 0.09, 0.0964, 0.7965], ["P", 0.8686, 0.9177, 0.8895], ["O", 0.0056, 0.9798, 0.7482], ["O", 0.8054, 0.141, 0.6344], ["Hf", 0.0701, 0.3095, 0.6986], ["O", 0.2192, 0.1166, 0.673], ["O", 0.1248, 0.5208, 0.9281], ["P", 0.0019, 0.5395, 0.9348], ["O", 0.5651, 0.3166, 0.8617], ["O", 0.6435, 0.0044, 0.9165], ["P", 0.1814, 0.1459, 0.6436], ["P", 0.3667, 0.491, 0.7738], ["Hf", 0.4828, 0.934, 0.7107], ["O", 0.5014, 0.6987, 0.9171], ["O", 0.795, 0.6301, 0.6341], ["O", 0.7791, 0.3341, 0.8349], ["O", 0.8069, 0.7853, 0.7093], ["Hf", 0.3629, 0.2082, 0.8774], ["Hf", 0.8422, 0.9695, 0.7242], ["O", 0.3954, 0.2715, 0.7203], ["Hf", 0.2008, 0.2945, 0.8154], ["O", 0.0134, 0.5369, 0.637], ["O", 0.6829, 0.8461, 0.7553], ["P", 0.8766, 0.274, 0.7502], ["O", 0.9261, 0.8352, 0.8731], ["Hf", 0.28, 0.7282, 0.6596], ["O", 0.865, 0.4148, 0.9254], ["P", 0.2673, 0.56, 0.8576], ["O", 0.8935, 0.3393, 0.7794], ["Hf", 0.3022, 0.5116, 0.9285], ["O", 0.0303, 0.2947, 0.8245], ["O", 0.1433, 0.5526, 0.6813], ["O", 0.3462, 0.665, 0.9616], ["Hf", 0.6635, 0.6824, 0.9431], ["O", 0.3296, 0.1772, 0.9592], ["P", 0.5357, 0.7967, 0.7642], ["O", 0.479, 0.6488, 0.7799], ["Hf", 0.972, 0.4293, 0.8171], ["O", 0.8099, 0.5057, 0.8696], ["O", 0.0267, 0.8434, 0.7876], ["P", 0.0401, 0.7172, 0.7734], ["O", 0.662, 0.5014, 0.6779], ["O", 0.6842, 0.9935, 0.7012], ["O", 0.8123, 0.8131, 0.9156], ["O", 0.1994, 0.8706, 0.9615], ["Hf", 0.3683, 0.9581, 0.7797], ["O", 0.0235, 0.0291, 0.9615], ["O", 0.2204, 0.4571, 0.7812], ["O", 0.2272, 0.856, 0.6364], ["P", 0.9911, 0.4945, 0.6688], ["Hf", 0.3239, 0.9932, 0.9331], ["O", 0.9287, 0.5703, 0.6845], ["Hf", 0.853, 0.6518, 0.8969], ["O", 0.9599, 0.1114, 0.6948], ["O", 0.4897, 0.5056, 0.9608], ["O", 0.6736, 0.8452, 0.6343], ["O", 0.6433, 0.3166, 0.9613], ["O", 0.3942, 0.3904, 0.7906], ["Hf", 0.8099, 0.6126, 0.712], ["O", 0.1311, 0.5532, 0.8478], ["O", 0.6551, 0.8367, 0.9648], ["P", 0.3121, 0.3456, 0.7215], ["O", 0.9969, 0.6098, 0.7969], ["Hf", 0.4994, 0.8512, 0.9446], ["O", 0.4679, 0.1071, 0.8118], ["O", 0.5077, 0.0173, 0.6359], ["O", 0.0139, 0.6668, 0.9179], ["O", 0.7413, 0.9072, 0.8743], ["O", 0.5282, 0.1362, 0.6887], ["Hf", 0.7046, 0.208, 0.9303], ["O", 0.8133, 0.1845, 0.9602], ["O", 0.803, 0.6698, 0.9645], ["O", 0.4702, 0.8186, 0.6754], ["O", 0.1958, 0.7781, 0.7664], ["Hf", 0.3633, 0.0444, 0.6612], ["O", 0.3248, 0.64, 0.6305], ["Hf", 0.1362, 0.1531, 0.9327], ["O", 0.0028, 0.3731, 0.7315], ["O", 0.6674, 0.4584, 0.7334], ["O", 0.1831, 0.3365, 0.9559], ["O", 0.3811, 0.8686, 0.912], ["O", 0.9734, 0.0617, 0.901], ["P", 0.7164, 0.3449, 0.8632], ["O", 0.2878, 0.3991, 0.6933], ["O", 0.7477, 0.2639, 0.7356], ["O", 0.661, 0.365, 0.6347], ["P", 0.4123, 0.9998, 0.8363], ["O", 0.1786, 0.2809, 0.6367], ["O", 0.9518, 0.6695, 0.7467], ["P", 0.0933, 0.9995, 0.7741], ["O", 0.5141, 0.8885, 0.785], ["O", 0.3433, 0.3361, 0.9132], ["Hf", 0.6656, 0.9857, 0.6562], ["O", 0.3144, 0.4885, 0.8367], ["O", 0.0004, 0.5703, 0.9662], ["Hf", 0.5419, 0.8771, 0.8817], ["O", 0.3082, 0.8662, 0.821], ["O", 0.5294, 0.4961, 0.6339], ["O", 0.1681, 0.2606, 0.7341], ["O", 0.5359, 0.9946, 0.851], ["O", 0.3414, 0.0328, 0.8606], ["O", 0.2458, 0.043, 0.7684], ["O", 0.8614, 0.1302, 0.7518], ["Hf", 0.5712, 0.2576, 0.7243], ["O", 0.4931, 0.0172, 0.9618], ["O", 0.0475, 0.0189, 0.6326], ["O", 0.3886, 0.7121, 0.862]]}, "structure_after_r2scan": {"lattice_angstrom": [[9.567, 5.524, 0.0], [-9.567, 5.524, 0.0], [0.0, 0.0, 47.124]], "sites_fractional": [["Ga", 0.0027, 0.5013, 0.5969], ["Ga", 0.1742, 0.8339, 0.5972], ["Ga", 0.0013, 0.998, 0.5936], ["Ga", 0.1703, 0.3286, 0.5968], ["Ga", 0.3359, 0.6636, 0.5933], ["Ga", 0.3363, 0.1666, 0.5894], ["Ga", 0.5034, 0.5004, 0.5949], ["Ga", 0.6687, 0.8326, 0.5959], ["Ga", 0.5026, 0.0017, 0.596], ["Ga", 0.6687, 0.3342, 0.5955], ["Ga", 0.8321, 0.6638, 0.5952], ["Ga", 0.8327, 0.1629, 0.5969], ["N", 0.1662, 0.6656, 0.5819], ["N", 0.336, 0.9976, 0.5809], ["N", 0.1667, 0.1658, 0.5799], ["N", 0.3343, 0.493, 0.5818], ["N", 0.502, 0.8349, 0.5817], ["N", 0.504, 0.3345, 0.5805], ["N", 0.6683, 0.6675, 0.5811], ["N", 0.8363, 0.9991, 0.5815], ["N", 0.6686, 0.1687, 0.5821], ["N", 0.8373, 0.499, 0.582], ["N", 0.0033, 0.8296, 0.5832], ["N", 0.0039, 0.3333, 0.5845], ["Ga", 0.1658, 0.6666, 0.5407], ["Ga", 0.3338, 0.998, 0.5399], ["Ga", 0.1658, 0.1671, 0.5393], ["Ga", 0.3333, 0.4982, 0.5404], ["Ga", 0.5009, 0.8343, 0.5405], ["Ga", 0.5019, 0.3348, 0.5396], ["Ga", 0.667, 0.6674, 0.5403], ["Ga", 0.8332, 0.9998, 0.5405], ["Ga", 0.6667, 0.167, 0.5408], ["Ga", 0.8341, 0.4998, 0.5407], ["Ga", 0.0007, 0.8323, 0.541], ["Ga", 0.0005, 0.3335, 0.5416], ["N", 0.0, 0.5, 0.5267], ["N", 0.1667, 0.8333, 0.5267], ["N", 0.0, 0.0, 0.5267], ["N", 0.1667, 0.3333, 0.5267], ["N", 0.3333, 0.6667, 0.5267], ["N", 0.3333, 0.1667, 0.5267], ["N", 0.5, 0.5, 0.5267], ["N", 0.6667, 0.8333, 0.5267], ["N", 0.5, 0.0, 0.5267], ["N", 0.6667, 0.3333, 0.5267], ["N", 0.8333, 0.6667, 0.5267], ["N", 0.8333, 0.1667, 0.5267], ["Ga", 0.0, 0.5, 0.4852], ["Ga", 0.1667, 0.8333, 0.4852], ["Ga", 0.0, 0.0, 0.4852], ["Ga", 0.1667, 0.3333, 0.4852], ["Ga", 0.3333, 0.6667, 0.4852], ["Ga", 0.3333, 0.1667, 0.4852], ["Ga", 0.5, 0.5, 0.4852], ["Ga", 0.6667, 0.8333, 0.4852], ["Ga", 0.5, 0.0, 0.4852], ["Ga", 0.6667, 0.3333, 0.4852], ["Ga", 0.8333, 0.6667, 0.4852], ["Ga", 0.8333, 0.1667, 0.4852], ["N", 0.1667, 0.6667, 0.4716], ["N", 0.3333, 1.0, 0.4716], ["N", 0.1667, 0.1667, 0.4716], ["N", 0.3333, 0.5, 0.4716], ["N", 0.5, 0.8333, 0.4716], ["N", 0.5, 0.3333, 0.4716], ["N", 0.6667, 0.6667, 0.4716], ["N", 0.8333, 1.0, 0.4716], ["N", 0.6667, 0.1667, 0.4716], ["N", 0.8333, 0.5, 0.4716], ["N", 0.0, 0.8333, 0.4716], ["N", 1.0, 0.3333, 0.4716], ["Ga", 0.1667, 0.6667, 0.4301], ["Ga", 0.3333, 1.0, 0.4301], ["Ga", 0.1667, 0.1667, 0.4301], ["Ga", 0.3333, 0.5, 0.4301], ["Ga", 0.5, 0.8333, 0.4301], ["Ga", 0.5, 0.3333, 0.4301], ["Ga", 0.6667, 0.6667, 0.4301], ["Ga", 0.8333, 1.0, 0.4301], ["Ga", 0.6667, 0.1667, 0.4301], ["Ga", 0.8333, 0.5, 0.4301], ["Ga", 0.0, 0.8333, 0.4301], ["Ga", 1.0, 0.3333, 0.4301], ["N", 0.0, 0.5, 0.4165], ["N", 0.1667, 0.8333, 0.4165], ["N", 0.0, 0.0, 0.4165], ["N", 0.1667, 0.3333, 0.4165], ["N", 0.3333, 0.6667, 0.4165], ["N", 0.3333, 0.1667, 0.4165], ["N", 0.5, 0.5, 0.4165], ["N", 0.6667, 0.8333, 0.4165], ["N", 0.5, 0.0, 0.4165], ["N", 0.6667, 0.3333, 0.4165], ["N", 0.8333, 0.6667, 0.4165], ["N", 0.8333, 0.1667, 0.4165], ["Ga", 0.0, 0.5, 0.3749], ["Ga", 0.1667, 0.8333, 0.3749], ["Ga", 0.0, 0.0, 0.3749], ["Ga", 0.1667, 0.3333, 0.3749], ["Ga", 0.3333, 0.6667, 0.3749], ["Ga", 0.3333, 0.1667, 0.3749], ["Ga", 0.5, 0.5, 0.3749], ["Ga", 0.6667, 0.8333, 0.3749], ["Ga", 0.5, 0.0, 0.3749], ["Ga", 0.6667, 0.3333, 0.3749], ["Ga", 0.8333, 0.6667, 0.3749], ["Ga", 0.8333, 0.1667, 0.3749], ["N", 0.1667, 0.6667, 0.3614], ["N", 0.3333, 1.0, 0.3614], ["N", 0.1667, 0.1667, 0.3614], ["N", 0.3333, 0.5, 0.3614], ["N", 0.5, 0.8333, 0.3614], ["N", 0.5, 0.3333, 0.3614], ["N", 0.6667, 0.6667, 0.3614], ["N", 0.8333, 1.0, 0.3614], ["N", 0.6667, 0.1667, 0.3614], ["N", 0.8333, 0.5, 0.3614], ["N", 0.0, 0.8333, 0.3614], ["N", 1.0, 0.3333, 0.3614], ["H", 0.3333, 1.0, 0.3397], ["H", 0.1667, 0.1667, 0.3397], ["H", 0.3333, 0.5, 0.3397], ["H", 0.5, 0.8333, 0.3397], ["H", 0.6667, 0.6667, 0.3397], ["H", 0.6667, 0.1667, 0.3397], ["H", 0.8333, 0.5, 0.3397], ["H", 0.0, 0.8333, 0.3397], ["H", 1.0, 0.3333, 0.3397], ["Ga", 0.9983, 0.503, 0.0018], ["Ga", 0.1658, 0.8343, 0.999], ["Ga", 0.9997, 0.0, 0.9995], ["Ga", 0.1652, 0.3325, 0.9967], ["Ga", 0.3286, 0.6639, 0.0008], ["Ga", 0.3289, 0.1663, 0.9995], ["Ga", 0.4965, 0.5011, 0.0015], ["Ga", 0.6673, 0.8366, 0.0038], ["Ga", 0.4977, 0.0076, 0.0019], ["Ga", 0.6666, 0.3331, 0.0002], ["Ga", 0.8328, 0.6666, 0.0016], ["Ga", 0.8301, 0.1671, 0.9981], ["N", 0.1667, 0.6693, 0.0141], ["N", 0.3305, 0.0033, 0.0142], ["N", 0.1656, 0.17, 0.0131], ["N", 0.328, 0.497, 0.0133], ["N", 0.496, 0.8361, 0.0136], ["N", 0.4979, 0.3338, 0.013], ["N", 0.6625, 0.6664, 0.0151], ["N", 0.8355, 0.0043, 0.0136], ["N", 0.6668, 0.1686, 0.0143], ["N", 0.8298, 0.4984, 0.0146], ["N", 0.0003, 0.8345, 0.0136], ["N", 0.0006, 0.3344, 0.0117], ["Ga", 0.167, 0.6679, 0.0552], ["Ga", 0.3325, 0.0006, 0.0552], ["Ga", 0.1669, 0.1677, 0.0545], ["Ga", 0.3318, 0.4987, 0.0549], ["Ga", 0.4988, 0.8338, 0.0553], ["Ga", 0.4996, 0.3328, 0.0548], ["Ga", 0.6661, 0.6661, 0.0559], ["Ga", 0.8349, 0.0018, 0.055], ["Ga", 0.6673, 0.1672, 0.0553], ["Ga", 0.8324, 0.4994, 0.0555], ["Ga", 0.0007, 0.834, 0.0548], ["Ga", 0.0006, 0.333, 0.0541], ["N", 0.0, 0.5, 0.0687], ["N", 0.1667, 0.8333, 0.0687], ["N", 0.0, 0.0, 0.0687], ["N", 0.1667, 0.3333, 0.0687], ["N", 0.3333, 0.6667, 0.0687], ["N", 0.3333, 0.1667, 0.0687], ["N", 0.5, 0.5, 0.0687], ["N", 0.6667, 0.8333, 0.0687], ["N", 0.5, 0.0, 0.0687], ["N", 0.6667, 0.3333, 0.0687], ["N", 0.8333, 0.6667, 0.0687], ["N", 0.8333, 0.1667, 0.0687], ["Ga", 0.0, 0.5, 0.1102], ["Ga", 0.1667, 0.8333, 0.1102], ["Ga", 0.0, 0.0, 0.1102], ["Ga", 0.1667, 0.3333, 0.1102], ["Ga", 0.3333, 0.6667, 0.1102], ["Ga", 0.3333, 0.1667, 0.1102], ["Ga", 0.5, 0.5, 0.1102], ["Ga", 0.6667, 0.8333, 0.1102], ["Ga", 0.5, 0.0, 0.1102], ["Ga", 0.6667, 0.3333, 0.1102], ["Ga", 0.8333, 0.6667, 0.1102], ["Ga", 0.8333, 0.1667, 0.1102], ["N", 0.1667, 0.6667, 0.1238], ["N", 0.3333, 1.0, 0.1238], ["N", 0.1667, 0.1667, 0.1238], ["N", 0.3333, 0.5, 0.1238], ["N", 0.5, 0.8333, 0.1238], ["N", 0.5, 0.3333, 0.1238], ["N", 0.6667, 0.6667, 0.1238], ["N", 0.8333, 1.0, 0.1238], ["N", 0.6667, 0.1667, 0.1238], ["N", 0.8333, 0.5, 0.1238], ["N", 0.0, 0.8333, 0.1238], ["N", 1.0, 0.3333, 0.1238], ["Ga", 0.1667, 0.6667, 0.1653], ["Ga", 0.3333, 1.0, 0.1653], ["Ga", 0.1667, 0.1667, 0.1653], ["Ga", 0.3333, 0.5, 0.1653], ["Ga", 0.5, 0.8333, 0.1653], ["Ga", 0.5, 0.3333, 0.1653], ["Ga", 0.6667, 0.6667, 0.1653], ["Ga", 0.8333, 1.0, 0.1653], ["Ga", 0.6667, 0.1667, 0.1653], ["Ga", 0.8333, 0.5, 0.1653], ["Ga", 0.0, 0.8333, 0.1653], ["Ga", 1.0, 0.3333, 0.1653], ["N", 0.0, 0.5, 0.1789], ["N", 0.1667, 0.8333, 0.1789], ["N", 0.0, 0.0, 0.1789], ["N", 0.1667, 0.3333, 0.1789], ["N", 0.3333, 0.6667, 0.1789], ["N", 0.3333, 0.1667, 0.1789], ["N", 0.5, 0.5, 0.1789], ["N", 0.6667, 0.8333, 0.1789], ["N", 0.5, 0.0, 0.1789], ["N", 0.6667, 0.3333, 0.1789], ["N", 0.8333, 0.6667, 0.1789], ["N", 0.8333, 0.1667, 0.1789], ["Ga", 0.0, 0.5, 0.2205], ["Ga", 0.1667, 0.8333, 0.2205], ["Ga", 0.0, 0.0, 0.2205], ["Ga", 0.1667, 0.3333, 0.2205], ["Ga", 0.3333, 0.6667, 0.2205], ["Ga", 0.3333, 0.1667, 0.2205], ["Ga", 0.5, 0.5, 0.2205], ["Ga", 0.6667, 0.8333, 0.2205], ["Ga", 0.5, 0.0, 0.2205], ["Ga", 0.6667, 0.3333, 0.2205], ["Ga", 0.8333, 0.6667, 0.2205], ["Ga", 0.8333, 0.1667, 0.2205], ["N", 0.1667, 0.6667, 0.234], ["N", 0.3333, 1.0, 0.234], ["N", 0.1667, 0.1667, 0.234], ["N", 0.3333, 0.5, 0.234], ["N", 0.5, 0.8333, 0.234], ["N", 0.5, 0.3333, 0.234], ["N", 0.6667, 0.6667, 0.234], ["N", 0.8333, 1.0, 0.234], ["N", 0.6667, 0.1667, 0.234], ["N", 0.8333, 0.5, 0.234], ["N", 0.0, 0.8333, 0.234], ["N", 1.0, 0.3333, 0.234], ["H", 0.3333, 1.0, 0.2557], ["H", 0.1667, 0.1667, 0.2557], ["H", 0.3333, 0.5, 0.2557], ["H", 0.5, 0.8333, 0.2557], ["H", 0.6667, 0.6667, 0.2557], ["H", 0.6667, 0.1667, 0.2557], ["H", 0.8333, 0.5, 0.2557], ["H", 0.0, 0.8333, 0.2557], ["H", 1.0, 0.3333, 0.2557], ["O", 0.9085, 0.3291, 0.6747], ["P", 0.663, 0.5009, 0.6452], ["O", 0.2149, 0.0528, 0.9086], ["O", 0.6597, 0.5234, 0.9153], ["O", 0.4314, 0.7587, 0.7376], ["O", 0.2489, 0.4782, 0.8866], ["O", 0.7224, 0.2392, 0.8853], ["O", 0.2888, 0.8808, 0.69], ["O", 0.3138, 0.1506, 0.6288], ["O", 0.4669, 0.0429, 0.7442], ["O", 0.2441, 0.2191, 0.8504], ["O", 0.4963, 0.1808, 0.9161], ["O", 0.3876, 0.4685, 0.7403], ["Hf", 0.5053, 0.3423, 0.9381], ["O", 0.084, 0.0846, 0.7968], ["P", 0.8648, 0.9128, 0.8885], ["O", 0.996, 0.9683, 0.7486], ["O", 0.8025, 0.1343, 0.6341], ["Hf", 0.0603, 0.3, 0.6982], ["O", 0.2115, 0.1071, 0.6731], ["O", 0.1288, 0.5246, 0.9265], ["P", 0.998, 0.5286, 0.9339], ["O", 0.5583, 0.3032, 0.8612], ["O", 0.6404, 0.9939, 0.9165], ["P", 0.1776, 0.1396, 0.6437], ["P", 0.3585, 0.476, 0.773], ["Hf", 0.4727, 0.9184, 0.7109], ["O", 0.4979, 0.6926, 0.9169], ["O", 0.7952, 0.6322, 0.6336], ["O", 0.7703, 0.317, 0.8347], ["O", 0.7998, 0.7752, 0.7096], ["Hf", 0.3573, 0.1987, 0.8773], ["Hf", 0.8338, 0.9589, 0.7243], ["O", 0.384, 0.2559, 0.7202], ["Hf", 0.1946, 0.283, 0.8152], ["O", 0.0073, 0.5278, 0.6372], ["O", 0.6741, 0.8365, 0.7554], ["P", 0.8689, 0.2624, 0.7506], ["O", 0.9225, 0.8312, 0.8717], ["Hf", 0.2675, 0.716, 0.6599], ["O", 0.8677, 0.3962, 0.9248], ["P", 0.2624, 0.549, 0.8572], ["O", 0.89, 0.3304, 0.7796], ["Hf", 0.3009, 0.5062, 0.9277], ["O", 0.0254, 0.2843, 0.8244], ["O", 0.1344, 0.5336, 0.681], ["O", 0.3442, 0.6588, 0.9616], ["Hf", 0.6641, 0.6778, 0.9426], ["O", 0.3282, 0.1722, 0.9593], ["P", 0.5251, 0.7805, 0.7639], ["O", 0.4736, 0.6329, 0.779], ["Hf", 0.9645, 0.4172, 0.8175], ["O", 0.8028, 0.4907, 0.8692], ["O", 0.0173, 0.8313, 0.7879], ["P", 0.0288, 0.7036, 0.7741], ["O", 0.6627, 0.5025, 0.6772], ["O", 0.6731, 0.9785, 0.7015], ["O", 0.8079, 0.8066, 0.9144], ["O", 0.1966, 0.8629, 0.9613], ["Hf", 0.3562, 0.9424, 0.7799], ["O", 0.022, 0.0237, 0.9612], ["O", 0.2135, 0.4451, 0.7804], ["O", 0.2234, 0.8487, 0.636], ["P", 0.9822, 0.4839, 0.6689], ["Hf", 0.3205, 0.987, 0.933], ["O", 0.9304, 0.5689, 0.6847], ["Hf", 0.8467, 0.6446, 0.8944], ["O", 0.9479, 0.1019, 0.6943], ["O", 0.4907, 0.5007, 0.9606], ["O", 0.6649, 0.841, 0.634], ["O", 0.6432, 0.3132, 0.9611], ["O", 0.3853, 0.3742, 0.7896], ["Hf", 0.8035, 0.6031, 0.7121], ["O", 0.1253, 0.5418, 0.848], ["O", 0.6525, 0.8294, 0.9646], ["P", 0.3013, 0.3308, 0.7209], ["O", 0.9835, 0.597, 0.7978], ["Hf", 0.4968, 0.8447, 0.9447], ["O", 0.4536, 0.0919, 0.8119], ["O", 0.5054, 0.0183, 0.6358], ["O", 0.9979, 0.6516, 0.9172], ["O", 0.7376, 0.9029, 0.8735], ["O", 0.5201, 0.1245, 0.6893], ["Hf", 0.7, 0.1961, 0.9303], ["O", 0.8075, 0.1713, 0.9603], ["O", 0.8025, 0.6672, 0.9644], ["O", 0.4607, 0.8136, 0.6739], ["O", 0.1839, 0.7618, 0.7669], ["Hf", 0.3555, 0.0345, 0.6618], ["O", 0.3128, 0.631, 0.6303], ["Hf", 0.1322, 0.148, 0.9325], ["O", 0.9913, 0.3616, 0.7311], ["O", 0.6587, 0.4445, 0.7321], ["O", 0.1811, 0.3329, 0.9559], ["O", 0.3788, 0.8631, 0.9121], ["O", 0.9703, 0.0557, 0.9003], ["P", 0.709, 0.3295, 0.8629], ["O", 0.2787, 0.3835, 0.6926], ["O", 0.7359, 0.2483, 0.7372], ["O", 0.6643, 0.3673, 0.6343], ["P", 0.3985, 0.9854, 0.8365], ["O", 0.1744, 0.2745, 0.6369], ["O", 0.9401, 0.656, 0.7474], ["P", 0.084, 0.9866, 0.7743], ["O", 0.4972, 0.8674, 0.7848], ["O", 0.3406, 0.3288, 0.9133], ["Hf", 0.6601, 0.9819, 0.6563], ["O", 0.3096, 0.4803, 0.8356], ["O", 0.9953, 0.5571, 0.9653], ["Hf", 0.5359, 0.8677, 0.8815], ["O", 0.2947, 0.8509, 0.8217], ["O", 0.5293, 0.4953, 0.6335], ["O", 0.1571, 0.248, 0.7335], ["O", 0.5235, 0.9832, 0.8513], ["O", 0.3285, 0.0203, 0.8608], ["O", 0.2354, 0.0282, 0.7679], ["O", 0.8562, 0.1199, 0.7521], ["Hf", 0.5604, 0.242, 0.7252], ["O", 0.4923, 0.0125, 0.9616], ["O", 0.0448, 0.0135, 0.6322], ["O", 0.3834, 0.7013, 0.862]]}, "definitions": "The barrier for holes is the channel's valence edge less the insulator's, and that for electrons is the insulator's conduction edge less the channel's. By our own rule, the glass's valence edge passes over one filled level for every 20 anions, which in oxides usually puts it 0.2 to 0.7 eV under the highest, and with nitrogen can put it further. Its conduction edge passes over up to as many empty levels that are spread over fewer than ten atoms.", "run_times": ["r²SCAN and HSE06 on the channel's crystal (4 atoms): 11 s on 16 vCPUs (Intel Xeon).", "melt, quench and vibrations of the glass with PET-MAD, 6 runs (96 atoms): 1,953 to 2,842 s each on 4 vCPUs (AMD EPYC).", "r²SCAN relaxation of the glass in the DFT code, 6 runs (96 atoms): 174 to 412 s each on 16 vCPUs (AMD EPYC, Intel Xeon).", "levels of the glass in the DFT code, once with HSE06 and twice with dielectric-dependent PBE0, 6 runs (96 atoms): 383 to 641 s each on 16 vCPUs (AMD EPYC, Intel Xeon).", "melt and quench of the insulator on the channel with PET-MAD, 10 runs (289 atoms): 849 to 1,989 s each on 16 vCPUs (AMD EPYC, Intel Xeon).", "r²SCAN relaxation of the stack in the DFT code, 10 runs (379 atoms): 580 to 1,267 s each on 16 vCPUs (Intel Xeon)."]}